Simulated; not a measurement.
{"formula": "SnTe", "space_group": "Fm-3m", "property": "the gap and the moments in a hybrid functional", "method": {"name": "a hybrid functional, starting from the crystal as relaxed in r²SCAN", "program": "dft", "settings": {"hybrid": "B3LYP"}, "run_in": "B3LYP", "as_run": ["The DFT code calculated the crystal as relaxed in r²SCAN, with no atom moved, in B3LYP, which has 20% exact exchange at every range, with parameters fitted to molecules."], "in_general": "Bands and any moments are made self-consistent in the hybrid from the ground state's magnetic order, with atoms held and without spin–orbit coupling. The less a crystal screens, the more exact exchange it needs. In our tests against 125 nonmagnetic solids' measured gaps, HSE06 was mostly nearer where PBE0 gave under 5 eV, which averaged 0.5 too wide. PBE0 was nearer above. Beyond 6.5 eV both fell short. The DFT code gives the levels and the moments, and our own scripts find the band edges among them.", "caveats": ["Spin–orbit coupling, which is left out, may narrow this gap. In our tests on 257 tellurides, pooled over methods from PBE and r²SCAN to hybrids and G₀W₀, it took 0.2 eV off the gap in the median, and up to 0.6."]}, "notes": ["The DFT code calculated the crystal as relaxed in r²SCAN, with no atom moved, in B3LYP, which has 20% exact exchange at every range, with parameters fitted to molecules."], "values": {"band_gap_by_B3LYP_in_eV": 0.76}, "structure": {"cell": {"a": 6.37}, "sites": [["Sn", "4a", 0, 0, 0], ["Te", "4b", 0.5, 0.5, 0.5]], "relaxed_in": "r²SCAN", "starting_structure": "a measured one from the Crystallography Open Database"}, "notes_on_the_results": {"notes": ["Band gap (B3LYP): 0.76 eV, direct, at L. Spin–orbit coupling, which is left out, may narrow this gap. In our tests on 257 tellurides, pooled over methods from PBE and r²SCAN to hybrids and G₀W₀, it took 0.2 eV off the gap in the median, and up to 0.6. r²SCAN's own gap is 0.13 eV, and direct."]}, "run_times": {"this_calculation": ["B3LYP single point (2 atoms, 6×6×6 k-mesh): 4 s on 16 vCPUs (Intel Xeon).", "B3LYP single point with band energies, 2 runs (2 atoms, 6×6×6 k-mesh): 8 s (bands at 2 k-points) and 39 s (bands at 3 k-points) on 16 vCPUs (Intel Xeon).", "Together these used 14 vCPU-minutes."]}}